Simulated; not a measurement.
{"series": "HF splitting across the bonds of amorphous La₂Si₂O₇", "what_changes": "the bond", "about": "These values are gathered from the members' own records, and the series may have further members that aren't given here. A pair of members is compared in the methods that have both. The methods disagree on it if two put it in opposite orders, each by more than any stated margin, and it's otherwise too close to tell if one is within that margin. Signs are counted likewise. A percentage is null where the mean size is within the margin. Agreement between methods doesn't show that they're right.", "quantities": [{"quantity": "the lowest energy of reaction, in eV", "methods_and_checks": ["Plane-wave PAW DFT in VASP 6.6.1, at Γ, in periodic amorphous cells with no surface, which a learned potential quenched or annealed and DFT relaxed. The learned potential PET-MAD searched the bonds, and r²SCAN+rVV10 repeated a few. The other methods are single points at its structures. A molecule H–Y splits across a bond M–X, to give M–Y and X–H. It reacts, with no second one to help it, and energies have no zero-point term. A top is a path's highest saddle, and its barrier counts from the lowest minimum found before it, inside the film. A lowest value is among the few bonds that DFT repeated, and a typical one is a mean over about three near the potential's median. Energies over the free gas include the strain of making room in a cell of fixed volume, which a surface would spare, and which can outweigh the bonds' own energies in a dense film or for a large molecule. At a metal, Y usually ends among several cations, of which M is only one and needn't be the nearest, so a film's different bonds can give much the same products. In a silicate X may have no second Si, so that the reaction there cuts no bridge between two Si. These reactions missed our thin check against measurements: the lowest energies of reaction were about 1.1 eV (530%) too low, the measured ones lay between our lowest and typical ones, and one of three orders was wrong. In small molecules all four functionals put such tops about 0.2 eV (15%) under CCSD(T)'s, so their agreement doesn't bound the error. A typical value is also unsure by about 0.2 eV (11 to 27%), from the choice of bonds. In films with a metal, a harder search moved values by up to 0.4 eV (about half their size), and a large molecule's typical ones by far more."], "members": [{"member": "La–O", "note": "M and X stay bonded.", "r²SCAN+rVV10": -2.69, "r²SCAN": -2.47, "rev-vdW-DF2": -2.45, "PBE0-D3(BJ)": -2.46}, {"member": "Si–O", "r²SCAN+rVV10": -1.39, "r²SCAN": -1.17, "rev-vdW-DF2": -1.18, "PBE0-D3(BJ)": -1.13}], "agreement": {"margin": 0.1, "all methods": {"on_each_member's_sign": {"agree": 2, "disagree": 0}, "on_each_pair's_order": {"agree": 1, "disagree": 0}}, "r²SCAN against r²SCAN+rVV10": {"on_each_member's_sign": {"agree": 2, "disagree": 0}, "on_each_pair's_order": {"agree": 1, "disagree": 0}, "mean_difference": 0.22, "mean_absolute_difference_as_percent_of_the_mean_size": 10.8, "mean_absolute_difference_in_changes_between_members_as_percent_of_their_mean_size": 0.0}, "rev-vdW-DF2 against r²SCAN+rVV10": {"on_each_member's_sign": {"agree": 2, "disagree": 0}, "on_each_pair's_order": {"agree": 1, "disagree": 0}, "mean_difference": 0.225, "mean_absolute_difference_as_percent_of_the_mean_size": 11.0, "mean_absolute_difference_in_changes_between_members_as_percent_of_their_mean_size": 2.3}, "PBE0-D3(BJ) against r²SCAN+rVV10": {"on_each_member's_sign": {"agree": 2, "disagree": 0}, "on_each_pair's_order": {"agree": 1, "disagree": 0}, "mean_difference": 0.245, "mean_absolute_difference_as_percent_of_the_mean_size": 12.0, "mean_absolute_difference_in_changes_between_members_as_percent_of_their_mean_size": 2.3}}}, {"quantity": "a typical energy of reaction, in eV", "methods_and_checks": ["Plane-wave PAW DFT in VASP 6.6.1, at Γ, in periodic amorphous cells with no surface, which a learned potential quenched or annealed and DFT relaxed. The learned potential PET-MAD searched the bonds, and r²SCAN+rVV10 repeated a few. The other methods are single points at its structures. A molecule H–Y splits across a bond M–X, to give M–Y and X–H. It reacts, with no second one to help it, and energies have no zero-point term. A top is a path's highest saddle, and its barrier counts from the lowest minimum found before it, inside the film. A lowest value is among the few bonds that DFT repeated, and a typical one is a mean over about three near the potential's median. Energies over the free gas include the strain of making room in a cell of fixed volume, which a surface would spare, and which can outweigh the bonds' own energies in a dense film or for a large molecule. At a metal, Y usually ends among several cations, of which M is only one and needn't be the nearest, so a film's different bonds can give much the same products. In a silicate X may have no second Si, so that the reaction there cuts no bridge between two Si. These reactions missed our thin check against measurements: the lowest energies of reaction were about 1.1 eV (530%) too low, the measured ones lay between our lowest and typical ones, and one of three orders was wrong. In small molecules all four functionals put such tops about 0.2 eV (15%) under CCSD(T)'s, so their agreement doesn't bound the error. A typical value is also unsure by about 0.2 eV (11 to 27%), from the choice of bonds. In films with a metal, a harder search moved values by up to 0.4 eV (about half their size), and a large molecule's typical ones by far more."], "members": [{"member": "La–O", "note": "It's over 3 bonds. The potential found a path of this reaction's own at only 15 of 24 random bonds.", "r²SCAN+rVV10": -0.76, "r²SCAN": -0.57, "rev-vdW-DF2": -0.54, "PBE0-D3(BJ)": -0.55}, {"member": "Si–O", "note": "It's over 3 bonds. The potential found a path of this reaction's own at only 9 of 24 random bonds. M and X stay bonded at 2 of them.", "r²SCAN+rVV10": 0.15, "r²SCAN": 0.35, "rev-vdW-DF2": 0.33, "PBE0-D3(BJ)": 0.37}], "agreement": {"margin": 0.1, "all methods": {"on_each_member's_sign": {"agree": 2, "disagree": 0}, "on_each_pair's_order": {"agree": 1, "disagree": 0}}, "r²SCAN against r²SCAN+rVV10": {"on_each_member's_sign": {"agree": 2, "disagree": 0}, "on_each_pair's_order": {"agree": 1, "disagree": 0}, "mean_difference": 0.195, "mean_absolute_difference_as_percent_of_the_mean_size": 42.9, "mean_absolute_difference_in_changes_between_members_as_percent_of_their_mean_size": 1.1}, "rev-vdW-DF2 against r²SCAN+rVV10": {"on_each_member's_sign": {"agree": 2, "disagree": 0}, "on_each_pair's_order": {"agree": 1, "disagree": 0}, "mean_difference": 0.2, "mean_absolute_difference_as_percent_of_the_mean_size": 44.0, "mean_absolute_difference_in_changes_between_members_as_percent_of_their_mean_size": 4.4}, "PBE0-D3(BJ) against r²SCAN+rVV10": {"on_each_member's_sign": {"agree": 2, "disagree": 0}, "on_each_pair's_order": {"agree": 1, "disagree": 0}, "mean_difference": 0.215, "mean_absolute_difference_as_percent_of_the_mean_size": 47.3, "mean_absolute_difference_in_changes_between_members_as_percent_of_their_mean_size": 1.1}}}]}